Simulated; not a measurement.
{"formula": "NiInCr4S8", "space_group": "F-43m", "property": "orbital make-up of the electronic states", "method": {"name": "r²SCAN, with Löwdin's projections of the states", "program": "our DFT code", "known_error": "In our tests on 61 crystals, our DFT code and VASP agreed within 0.05 eV on a centre and 1 point on a share nine times in ten, but another choice of orbitals often changes a share by 10 to 60% of itself, and typically moves a centre by 0.1 eV, or by 0.3 for an early metal's d and 0.7 for a metal's p."}, "notes": ["Our DFT code projects the states on free atoms' orbitals, made orthogonal by Löwdin's method, and our own script averages over energy, so counts and shares are approximate.", "A shell's centre is the mean energy of the middle 80% of its filled states, over all its element's atoms, and its marks are the means around their 10% and 90% points. Its count includes its share of the bonds, so a formally empty shell has one too.", "Energies are from the valence-band top, and states are counted down to −12 eV, or −17 for In 5s, In 5p, Cr 3d and S 3p. A shell may have gaps between its marks, so its centre is a mean and needn't be a level. Weight in a distant band can pull a mark far out, and the centre too.", "The shares of the highest filled and the lowest empty state are means over any states that are degenerate with them. Those within 0.3 eV can differ, since a flatter band nearby can outweigh that state.", "The rest of the states lies in shells that aren't named, such as most elements' outer s, or in no orbital, as between the atoms. Most metals' empty p shells aren't projected on, so their neighbours' counts and shares take in part of that weight.", "These states are calculated without spin–orbit coupling, which would split In 5p.", "The remaining notes are on the crystal's structure and ground state.", "r²SCAN's large moments can open a gap in a chalcogenide or pnictide of Fe, Co or Ni that is really a metal, as FeSe is, though a real gap may also be over twice as wide.", "r²SCAN can choose the wrong magnetic order, or give one to a crystal that really has none."], "caution": "The crystal's structure or ground state is in some doubt; see the notes after the results.", "values": {"filled_shells": {"Ni 3d": {"electrons_per_atom": 8.7, "centre_eV": -1.47, "lower_mark_eV": -4.0, "upper_mark_eV": -0.1}, "In 5s": {"electrons_per_atom": 0.9, "centre_eV": -7.71, "lower_mark_eV": -14.1, "upper_mark_eV": -3.5}, "In 5p": {"electrons_per_atom": 1.5, "centre_eV": null, "lower_mark_eV": null, "upper_mark_eV": -2.1}, "Cr 3d": {"electrons_per_atom": 4.7, "centre_eV": -2.64, "lower_mark_eV": -5.8, "upper_mark_eV": -1.2}, "S 3p": {"electrons_per_atom": 4.7, "centre_eV": -3.75, "lower_mark_eV": -5.8, "upper_mark_eV": -1.6}}, "shares_within_0.3_eV_of_the_valence_band_top_percent": {"Ni 3d": 63, "S 3p": 16, "Cr 3d": 14, "In 5p": 1, "the rest": 6}, "shares_within_0.3_eV_of_the_conduction_band_bottom_percent": {"Ni 3d": 51, "Cr 3d": 23, "S 3p": 13, "In 5s": 2, "In 5p": 1, "the rest": 10}, "shares_of_the_highest_filled_state_percent": {"Ni 3d": 48, "S 3p": 32, "Cr 3d": 12, "In 5p": 1, "the rest": 7}, "shares_of_the_lowest_empty_state_percent": {"Cr 3d": 46, "Ni 3d": 24, "In 5s": 9, "S 3p": 7, "In 5p": 1, "the rest": 13}}, "structure": {"cell": {"a": 10.04}, "sites": [["Ni", "4a", 0, 0, 0], ["In", "4c", 0.25, 0.25, 0.25], ["Cr", "16e", 0.6307, 0.6307, 0.6307], ["S", "16e", 0.3898, 0.3898, 0.3898], ["S", "16e", 0.8694, 0.8694, 0.8694]], "relaxed_in": "r²SCAN", "starting_structure": "a calculated one, made by putting other elements into a structure from the Materials Project or the Crystallography Open Database and relaxing it with the learned potential PET-OMat"}, "ground_state": {"method": "r²SCAN", "program": "our DFT code", "energy_above_hull_meV_per_atom": 0, "magnetic_order": "antiferromagnetic"}, "notes_on_the_results": {"notes": ["Part of In 5p lies far down, among the s bands, which pull its lower mark down to −13.9 eV, and can pull its centre too, which comes out at −7.15 eV, so neither is given as a value.", "The remaining notes are on the crystal's structure and ground state.", "In its magnetic order, a distortion strains the crystal by up to 2.1% and shifts atoms by up to 0.08 Å, which is averaged out in the structure that is given."]}, "run_times": {"this_property": ["Our DFT code, r²SCAN single point with density of states (28 atoms, 48 k-points, 384-point k-mesh for the density of states, spin-polarised): 82 s on 16 vCPUs (AMD EPYC)."]}}